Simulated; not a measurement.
{"series": "Films of Ta-terminated rock-salt TaN(111) between two crystals of NiAl(110)", "what_changes": "the film's thickness", "about": "These values are gathered from the members' own records, and the series may have further members that aren't given here. A pair of members is compared in the methods that have both. The methods disagree on it if two put it in opposite orders, each by more than any stated margin, and it's otherwise too close to tell if one is within that margin. Signs are counted likewise. A percentage is null where the mean size is within the margin. Agreement between methods doesn't show that they're right.", "quantities": [{"quantity": "the specific resistance at 300 K, in fΩ m²", "methods_and_checks": ["Landauer transmission at zero bias between perfect leads, by plane-wave DFT, with every method on one structure. The value is 1/G − (1/G₁ + 1/G₂)/2, where G₁ and G₂ are the ballistic conductances of the two leads alone. This method missed its lab check. On sharp joins of 27 pairs of elemental metals, the main method differed from the resistances measured in cold, mostly sputtered multilayers by a factor of 1.8 on average, with 16 too high, and several off by over threefold. A magnet counted by a quarter of the sum of its two spins' resistances. Without the 4 pairs that mix most in those samples the mean factor was 1.6. Where two pairs' measurements differ by over 75%, it ordered them rightly 83% of the time. Through a layer of h-BN it was many orders of magnitude under the one measurement, whose transferred sheet may not have been in clean contact. We found no usable measurement for a conducting liner, a residue or a compound's join."], "members": [{"member": "3 atomic planes of Ta-terminated rock-salt TaN(111)", "note": "8:11:8 cells of NiAl:TaN:NiAl, with their closest rows of metal atoms 8° apart and strains of up to 2.4%. Other forms, in r²SCAN: 1.59 (0.01 J/m² higher). These values are for the TaN's ideal Ta face. The lowest form that we found with N moved out from beneath such a face (1 N at the lower face, where each plane has 11 sites) is 0.01 J/m² higher in r²SCAN (0.3% of that interface's work).", "r²SCAN": 1.64, "PBEsol": 1.6, "LAK": 1.67}, {"member": "7 atomic planes of Ta-terminated rock-salt TaN(111)", "note": "8:11:8 cells of NiAl:TaN:NiAl, with their closest rows of metal atoms 8° apart and strains of up to 2.4%. Other forms, in r²SCAN: 2.68 (0.03 J/m² higher). These values are for the TaN's ideal Ta face. The lowest form that we found with N moved out from beneath such a face (2 N at the lower face and 3 N at the upper face, where each plane has 11 sites) is 0.28 J/m² lower in r²SCAN (3% of the two interfaces' summed works). Its resistance in fΩ m² is 2.75 in r²SCAN, 2.56 in PBEsol and 2.85 in LAK.", "r²SCAN": 2.67, "PBEsol": 2.58, "LAK": 2.71}, {"member": "11 atomic planes of Ta-terminated rock-salt TaN(111)", "note": "8:11:8 cells of NiAl:TaN:NiAl, with their closest rows of metal atoms 8° apart and strains of up to 2.4%. The TaN is buckled or distorted, with its atoms 0.3 Å from its crystal's sites on average, and up to 0.6 Å. These values are for the TaN's ideal Ta face. The lowest form that we found with N moved out from beneath such a face (2 N at the lower face and 3 N at the upper face, where each plane has 11 sites) is 0.33 J/m² lower in r²SCAN (4% of the two interfaces' summed works). Its resistance in fΩ m² is 3.85 in r²SCAN, 3.53 in PBEsol and 3.98 in LAK.", "r²SCAN": 3.1, "PBEsol": 3.01, "LAK": 3.14}, {"member": "15 atomic planes of Ta-terminated rock-salt TaN(111)", "note": "8:11:8 cells of NiAl:TaN:NiAl, with their closest rows of metal atoms 8° apart and strains of up to 2.4%. The TaN is buckled or distorted, with its atoms 0.4 Å from its crystal's sites on average, and up to 0.8 Å. Other forms, in r²SCAN: 3.52 (0.03 J/m² higher). These values are for the TaN's ideal Ta face. The lowest form that we found with N moved out from beneath such a face (3 N at the lower face and 2 N at the upper face, where each plane has 11 sites) is 0.28 J/m² lower in r²SCAN (3% of the two interfaces' summed works). Its resistance in fΩ m² is 3.76 in r²SCAN, 3.44 in PBEsol and 3.95 in LAK.", "r²SCAN": 3.36, "PBEsol": 3.25, "LAK": 3.44}], "agreement": {"margin": 0.02, "all methods": {"on_each_member's_sign": {"agree": 4, "disagree": 0}, "on_each_pair's_order": {"agree": 6, "disagree": 0}}, "PBEsol against r²SCAN": {"on_each_member's_sign": {"agree": 4, "disagree": 0}, "on_each_pair's_order": {"agree": 6, "disagree": 0}, "mean_difference": -0.0825, "mean_absolute_difference_as_percent_of_the_mean_size": 3.1, "mean_absolute_difference_in_changes_between_members_as_percent_of_their_mean_size": 3.8}, "LAK against r²SCAN": {"on_each_member's_sign": {"agree": 4, "disagree": 0}, "on_each_pair's_order": {"agree": 6, "disagree": 0}, "mean_difference": 0.0475, "mean_absolute_difference_as_percent_of_the_mean_size": 1.8, "mean_absolute_difference_in_changes_between_members_as_percent_of_their_mean_size": 2.7}}}, {"quantity": "the work of adhesion (the least, where several interfaces were parted), in J/m²", "methods_and_checks": ["Plane-wave DFT, at 0 K, with the other methods as single points. Works of adhesion missed our lab check, on 12 similar pairs, nearly all with Cu. Clean cells at 0 K differed from the measurements, most of which were made hot, by 99% of their size on average (10 too high)."], "members": [{"member": "3 atomic planes of Ta-terminated rock-salt TaN(111)", "note": "8:11:8 cells of NiAl:TaN:NiAl, with their closest rows of metal atoms 8° apart and strains of up to 2.4%. These values are for the TaN's ideal Ta face. The lowest form that we found with N moved out from beneath such a face (1 N at the lower face, where each plane has 11 sites) is 0.01 J/m² higher in r²SCAN (0.3% of that interface's work).", "r²SCAN": 4.03, "PBEsol": 4.14, "RPBE": 3.4}, {"member": "7 atomic planes of Ta-terminated rock-salt TaN(111)", "note": "8:11:8 cells of NiAl:TaN:NiAl, with their closest rows of metal atoms 8° apart and strains of up to 2.4%. These values are for the TaN's ideal Ta face. The lowest form that we found with N moved out from beneath such a face (2 N at the lower face and 3 N at the upper face, where each plane has 11 sites) is 0.28 J/m² lower in r²SCAN (3% of the two interfaces' summed works). Parting that form where it has such N takes 3.23 and 2.95 J/m² in r²SCAN, counted to bare TaN that keeps the moved N, and not to the ideal bare face, which mostly lies higher.", "r²SCAN": 4.04, "PBEsol": 4.18, "RPBE": 3.42}, {"member": "11 atomic planes of Ta-terminated rock-salt TaN(111)", "note": "8:11:8 cells of NiAl:TaN:NiAl, with their closest rows of metal atoms 8° apart and strains of up to 2.4%. The TaN is buckled or distorted, with its atoms 0.3 Å from its crystal's sites on average, and up to 0.6 Å. These values are for the TaN's ideal Ta face. The lowest form that we found with N moved out from beneath such a face (2 N at the lower face and 3 N at the upper face, where each plane has 11 sites) is 0.33 J/m² lower in r²SCAN (4% of the two interfaces' summed works). Parting that form where it has such N takes 3.31 and 2.98 J/m² in r²SCAN, counted to bare TaN that keeps the moved N, and not to the ideal bare face, which mostly lies higher.", "r²SCAN": 4.05, "PBEsol": 4.19, "RPBE": 3.45}, {"member": "15 atomic planes of Ta-terminated rock-salt TaN(111)", "note": "8:11:8 cells of NiAl:TaN:NiAl, with their closest rows of metal atoms 8° apart and strains of up to 2.4%. The TaN is buckled or distorted, with its atoms 0.4 Å from its crystal's sites on average, and up to 0.8 Å. These values are for the TaN's ideal Ta face. The lowest form that we found with N moved out from beneath such a face (3 N at the lower face and 2 N at the upper face, where each plane has 11 sites) is 0.28 J/m² lower in r²SCAN (3% of the two interfaces' summed works). Parting that form where it has such N takes 2.96 and 3.30 J/m² in r²SCAN, counted to bare TaN that keeps the moved N, and not to the ideal bare face, which mostly lies higher.", "r²SCAN": 4.05, "PBEsol": 4.2, "RPBE": 3.45}], "agreement": {"margin": 0.05, "all methods": {"on_each_member's_sign": {"agree": 4, "disagree": 0}, "on_each_pair's_order": {"agree": 0, "disagree": 0, "too_close_to_tell": 6}}, "PBEsol against r²SCAN": {"on_each_member's_sign": {"agree": 4, "disagree": 0}, "on_each_pair's_order": {"agree": 0, "disagree": 0, "too_close_to_tell": 6}, "mean_difference": 0.135, "mean_absolute_difference_as_percent_of_the_mean_size": 3.3, "mean_absolute_difference_in_changes_between_members_as_percent_of_their_mean_size": null}, "RPBE against r²SCAN": {"on_each_member's_sign": {"agree": 4, "disagree": 0}, "on_each_pair's_order": {"agree": 0, "disagree": 0, "too_close_to_tell": 6}, "mean_difference": -0.612, "mean_absolute_difference_as_percent_of_the_mean_size": 15.2, "mean_absolute_difference_in_changes_between_members_as_percent_of_their_mean_size": null}}}]}